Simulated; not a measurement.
{"property": "core-level binding energies and their shifts (XPS)", "surface": "Ge(100)-(2×1), with one OH and one H on each dimer, and every OH on the same side of the row", "species": "What this step leaves on the surface.", "step": "First ligand exchange, on Ge(100)-(2×1), with one OH and one H on each dimer, and every OH on the same side of the row: MoO₂Cl₂ binds at O–H and loses Cl as HCl", "equation": "O–H* + MoO₂Cl₂ → O–MoO₂Cl* + HCl", "notation": "A star marks what is bound to the surface.", "molecules": ["MoO₂Cl₂, dichlorodioxomolybdenum", "HCl, hydrogen chloride"], "structure_from": "r²SCAN+rVV10 in our DFT code relaxed it, after a search with a learned potential. In that functional the step's energy is -0.41 eV, where a negative one is downhill. That doesn't show that the step occurs, and the product may have lower forms.", "series": ["Core levels after a step on several surfaces: MoO₂Cl₂ binds at X–H and loses Cl as HCl, changing the surface"], "slab": "The slab was cut from the bulk crystal, with 7 atomic layers and an H-capped back. The lowest 2 layers and their H are held. The best arrangements from annealing with the learned potential PET-MAD-S were at most 0.01 eV lower in DFT. Here its cell has 56 Ge, 6 O, 23 H, Mo and Cl in all, on 1.28 nm², which makes 0.78 of the added species per nm².", "definition": "A binding energy is the energy that takes one electron out of that atom's core shell, with the other electrons relaxed and the nuclei held, as in the main line of an X-ray photoelectron spectrum (XPS). It counts from the clean face's vacuum level, with the substrate's own lines held where they are on the clean face, as spectra are aligned in practice. A measured spectrum counts from the sample's Fermi level, and so lies several eV lower, so it's the distances between the lines here, the substrate's included, that compare with one. A shift is this line less the other, so that a positive one is a higher binding energy. Its initial-state part is the change in the depth of the shell's Kohn–Sham level without a hole, and its final-state part is the rest, which is negative where the hole is better screened. Satellites, multiplets and vibrations are left out.", "method": "Plane-wave PAW DFT in VASP 6.6.1, in r²SCAN, HSE06 and PBEsol, all on that one structure, with a cutoff of 450 eV, real-space projectors, Gaussian smearing of 0.05 eV, a shifted 2×2 mesh, and the Coulomb kernel cut off across the vacuum. The PAW files are Ge_d, O, H, Mo_sv and Cl_GW. Each energy is the difference of two self-consistent total energies, with and without the hole (ΔSCF). The hole is spherical and has no spin, and the rest of the core is frozen. The runs have no spin. The electron leaves the slab. Our own classical correction turns the thin slab, with a hole in every cell, into a thick solid with one hole. It treats the hole as a charge in a layered dielectric (after Komsa and Pasquarello, Phys. Rev. Lett. 110, 095505, 2013), whose permittivity is the slab's own answer to a field in r²SCAN. With a hole the bands' fillings are held, with few or no empty bands, so VASP's warnings of too few bands and of their order are expected. The energy is minimised until a step gains under 3 meV, or for at most 16 steps (twice, if those still gain over 30), in PBEsol from the ground state's orbitals, and then in each other functional from the last one's. That aims at the state which grows out of the ground state, though where the hole pulls an empty level down, electrons can drift into it. Ge's 3d shell is in the valence, so a hole in its 3p shell stands in for one in 3d. HSE06 took one point of that mesh, plus r²SCAN's change from there to the whole mesh. Charges are Bader's, from critic2, and count the hole's own. They're only a rough guide to a shift, since a hole makes its atom's basin swell, and the border between two atoms of one element moves easily. So a species' gain of Bader electrons overstates what the hole draws from the slab, most of all where its atom is bonded to the surface. A bond here is a distance within about 0.4 Å of the sum of two covalent radii.", "scale": "", "known_errors": "Our lab check was on bare and ended faces of Si, Ge, diamond and SiC, small organic molecules on Si and Ge, and bare III–V faces. r²SCAN missed 31 measured shifts between two lines of one element in one sample by 0.12 eV on average, or 25% of their mean size (HSE06 by 0.12 eV and PBEsol by 0.14 eV), and by 0.6 at most, and had the right sign in 24 of the 25 of 0.2 eV or more. It missed 6 distances between lines of unlike elements by 0.17 eV on average, or 0.06% (HSE06 by 0.16 eV and PBEsol by 0.24 eV), and by 0.3 at most. In a change of those from one species or surface to another it missed by 0.23 eV, or 25% of the changes' mean size. That met our own marks. It had no case like this one, with such a species on this sort of substrate, so these values' errors may be larger. A transition metal's own line in a compound is less sure: r²SCAN missed 6 measured shifts of Ti, Cr, Fe and Co between gases by 0.45 eV on average, or 18% (HSE06 by 0.30 eV). The scale of Mo is set in a metallic crystal, and carries over to other materials less well. On such scales r²SCAN's binding energies of gases were off from measurements by -0.1 to +0.1 eV for Sn, -1.2 to -0.3 eV for Ti, -1.1 to -0.3 eV for Cr, +0.3 to +0.4 eV for Fe and +0.2 to +0.9 eV for Co (at most 0.3%), and no other element was tested. A distance between such a line and another element's has that error too, and shifts between like compounds should be surer. On the molecules by which we chose the PAW files, r²SCAN's shifts differed on average from those of all-electron PySCF, whose whole core relaxes, by 0.17 eV for Mo (3%; 4 molecules; 0.04 eV in the final-state part alone), 0.09 eV for Cl (3%; 7 molecules; 0.03 eV in the final-state part alone), 0.03 eV for O (2%; 8 molecules; 0.05 eV in the final-state part alone) and 0.04 eV for Ge (1%; 5 molecules; 0.10 eV in the final-state part alone). In tests on a few insulators and semiconductors, a line moved by 0.03 eV on average and 0.16 at most with the holes twice as far apart, at the same coverage (21 holes, in PBEsol); by 0.03 eV on average and 0.10 at most with a thicker slab (9 holes, in PBEsol); by 0.01 eV on average and 0.08 at most with a finer k-mesh (15 holes, in PBEsol); by 0.03 eV on average and 0.13 at most with a cutoff of 600 eV and exact projectors (9 holes, in r²SCAN). No shift of a surface species from a free molecule was checked against measurements, and such a one also has the error of the face's vacuum level. The lines are for this coverage, and include the field of the species in the other cells. In three PBEsol tests outside metals, a quarter of the coverage moved a line by 0.14 to 0.37 eV, or 14 to 27% of the species' change to the vacuum level. A line also depends on its structure: bonds 0.02 Å shorter moved one molecule's Hf 4f by 0.22 eV.", "substrate": {"about": "Its own lines are of a hole on one atom near the clean slab's middle, which is only 6 Å under its outermost atoms, moved by their initial-state shifts to the mean of that element's atoms there.", "binding_energy_eV": {"Ge 3d5/2": {"r²SCAN": 33.84, "HSE06": 33.95, "PBEsol": 33.87}}, "standard_deviation_of_those_atoms'_levels_in_r²SCAN_eV": {"Ge": 0.11}, "electronic_permittivity_in_the_slab's_middle_in_r²SCAN": 14.9, "change_of_the_vacuum_level_from_the_clean_face's_in_r²SCAN_eV": 0.44}, "lines": [{"line": "Mo 3d5/2", "atom": "Mo1", "which_is": "Mo in ClMoO2, bonded to 2 O and Cl, and to 2 O of the surface", "atoms_like_it_with_itself": 1, "bond_lengths_ang": {"O": [1.69, 1.7], "Cl": [2.3], "surface O": [1.85, 2.58]}, "height_over_the_clean_face's_outermost_heavy_atom_ang": 0.7, "rerun": "So r²SCAN and HSE06 were run again from r²SCAN's own ground state, which stops sooner, with less of that transfer, and those are the values here. Where a transfer is real, the first value may be the better one. PBEsol's correction for the images takes the new dipole too. At first r²SCAN gave 236.38 eV.", "doubt": "Its energy was slow to settle, probably as electrons drifted into a level that the hole pulls down. So every functional's value may include some or all of that transfer, and a measured line may be split, or lie higher. The functionals differ by over 1 eV, which is far more than usual.", "binding_energy_eV": {"r²SCAN": 236.58, "HSE06": 237.27, "PBEsol": 236.03}, "shifts": [{"from": "free MoO2Cl2's Mo bonded to 2 O and 2 Cl", "eV": {"r²SCAN": -3.04, "HSE06": -3.0, "PBEsol": -3.12}, "initial-state_part_in_r²SCAN_eV": -0.88, "final-state_part_in_r²SCAN_eV": -2.16}], "in_r²SCAN": {"bader_charge_without_and_with_the_hole_e": [2.57, 2.26], "species'_gain_of_bader_electrons_with_the_hole": 0.62, "correction_for_the_hole's_images_already_included_eV": 2.62}}, {"line": "Cl 2p3/2", "atom": "Cl2", "which_is": "Cl in ClMoO2, bonded to Mo", "atoms_like_it_with_itself": 1, "bond_lengths_ang": {"Mo": [2.3]}, "height_over_the_clean_face's_outermost_heavy_atom_ang": 2.6, "doubt": "Its energy was slow to settle, probably as electrons drifted into a level that the hole pulls down. So every functional's value may include some or all of that transfer, and a measured line may be split, or lie higher. ", "binding_energy_eV": {"r²SCAN": 203.78, "HSE06": 203.88, "PBEsol": 203.77}, "shifts": [{"from": "free MoO2Cl2's Cl bonded to Mo", "eV": {"r²SCAN": -2.76, "HSE06": -2.71, "PBEsol": -2.8}, "initial-state_part_in_r²SCAN_eV": -1.28, "final-state_part_in_r²SCAN_eV": -1.48}], "in_r²SCAN": {"bader_charge_without_and_with_the_hole_e": [-0.54, 0.11], "species'_gain_of_bader_electrons_with_the_hole": 0.29, "correction_for_the_hole's_images_already_included_eV": 2.96}}, {"line": "O 1s", "atom": "O3", "which_is": "O in ClMoO2, bonded to Mo", "atoms_like_it_with_itself": 2, "bond_lengths_ang": {"Mo": [1.69]}, "height_over_the_clean_face's_outermost_heavy_atom_ang": 1.3, "doubt": "Its energy was slow to settle, probably as electrons drifted into a level that the hole pulls down. So every functional's value may include some or all of that transfer, and a measured line may be split, or lie higher. ", "binding_energy_eV": {"r²SCAN": 535.23, "HSE06": 535.33, "PBEsol": 535.29}, "shifts": [{"from": "free MoO2Cl2's O bonded to Mo", "eV": {"r²SCAN": -3.16, "HSE06": -3.11, "PBEsol": -3.18}, "initial-state_part_in_r²SCAN_eV": -1.24, "final-state_part_in_r²SCAN_eV": -1.92}], "in_r²SCAN": {"bader_charge_without_and_with_the_hole_e": [-0.8, -0.53], "species'_gain_of_bader_electrons_with_the_hole": 0.41, "range_of_the_like_atoms'_initial-state_shifts_from_this_one_eV": [0.0, 0.09], "correction_for_the_hole's_images_already_included_eV": 2.68}}, {"line": "O 1s", "atom": "O4", "which_is": "surface O bonded to H and Ge, and to Mo of the species", "atoms_like_it_with_itself": 1, "bond_lengths_ang": {"H": [0.96], "Ge": [1.83], "species Mo": [2.58]}, "height_over_the_clean_face's_outermost_heavy_atom_ang": 0.0, "binding_energy_eV": {"r²SCAN": 536.38, "HSE06": 536.39, "PBEsol": 536.35}, "in_r²SCAN": {"bader_charge_without_and_with_the_hole_e": [-1.25, -0.88], "correction_for_the_hole's_images_already_included_eV": 2.52}}, {"line": "O 1s", "atom": "O5", "which_is": "surface O bonded to Ge, and to Mo of the species", "atoms_like_it_with_itself": 1, "bond_lengths_ang": {"Ge": [1.83], "species Mo": [1.85]}, "height_over_the_clean_face's_outermost_heavy_atom_ang": 0.0, "binding_energy_eV": {"r²SCAN": 535.66, "HSE06": 535.67, "PBEsol": 535.71}, "in_r²SCAN": {"bader_charge_without_and_with_the_hole_e": [-1.12, -0.71], "correction_for_the_hole's_images_already_included_eV": 2.6}}], "agreement_of_the_functionals": {"shifts_whose_sign_they_agree_on": 3, "shifts_whose_sign_they_disagree_on": 0, "their_mean_span": "0.09 eV, or 3% of the shifts' mean size"}, "clean_face's_top_atoms'_binding_energies_in_r²SCAN_eV": ["O bonded to H and Ge, 0.0 Å deep: 536.06"], "structure": {"about": "In Å, with z along the outward normal. The atoms with lines are numbered, and the rest of the species and the slab's nearest atoms follow.", "cell_ang": [[11.313, 0.0, 0.0], [0.0, 11.313, 0.0], [0.0, 0.0, 24.0]], "atoms": ["Mo1 0.00 0.00 0.00", "Cl2 -0.77 -1.09 1.88", "O3 0.19 1.55 0.64", "O4 -0.48 -2.43 -0.72", "O5 1.67 -0.37 -0.69", "O -1.11 0.21 -1.28", "H -0.81 -2.99 0.00", "Ge -0.41 -3.21 -2.37", "Ge 2.32 -0.53 -2.40", "H -1.19 3.10 -0.84", "H -4.02 0.28 -0.84", "Ge -2.51 1.61 -3.55", "Ge 0.46 -1.39 -3.71", "Ge -1.56 3.46 -2.28", "Ge -4.36 0.64 -2.30", "Ge 4.13 -2.24 -2.32", "Ge 1.31 -5.04 -2.32", "H 4.45 -2.59 -0.86"]}, "run_times": ["the ground state of a slab in VASP, in PBEsol and then r²SCAN, with its answer to a field (87 atoms): 939 s on 16 vCPUs (AMD EPYC).", "the ground state of a slab in VASP, in PBEsol and then r²SCAN and then HSE06 (87 atoms): 1,822 s on 16 vCPUs (Intel Xeon).", "a core hole of a slab in VASP, in PBEsol and then r²SCAN, 5 runs (87 atoms): 598 to 856 s each on 16 vCPUs (AMD EPYC).", "a core hole of a slab in VASP, in PBEsol and then r²SCAN and then HSE06, 5 runs (87 atoms): 1,631 to 2,241 s each on 16 vCPUs (AMD EPYC, Intel Xeon).", "a core hole of a slab in VASP, in r²SCAN, 2 runs (87 atoms): 630 to 831 s each on 16 vCPUs (AMD EPYC).", "a core hole of a slab in VASP, in r²SCAN and then HSE06, 2 runs (87 atoms): 2,296 to 3,477 s each on 16 vCPUs (AMD EPYC)."]}